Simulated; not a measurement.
{"formula": "Na2BiCrF8", "space_group": "Cmmm", "property": "relaxed structure and formation energy", "method": {"name": "r²SCAN+U (U = 1 eV on Cr)", "program": "dft", "known_error": "On oxides and halides with a U in our tests, it missed measured formation enthalpies by 0.03 eV per atom and volumes by 1% on average. Its competing phases and elements may have used any of our builds. Put on one zero, their energies agreed within 0.13 meV per atom in nine of ten, but about one magnetic run in fifty ended in another state."}, "notes": ["A learned potential took the relaxation's first steps, and DFT finished it. No distortion of lower symmetry was looked for, except any that an order of spins or orbitals brings, so the crystal may be unstable against one.", "The values with spin–orbit coupling rest on a further run, with no atom moved and the spins started along c. All the others leave it out. In our tests on four compounds of Pb, formation energies lay 0.12 eV per atom below measured enthalpies on average without the coupling, and 0.03 below with it.", "The hull is built from a list of measured and predicted phases of these elements, in the same method. Most of those were relaxed by a learned potential and then loosely by DFT, which in a few left the potential's cell as it was.", "The energies of the metals with a U, and of O₂, F₂ and Cl₂, each have a shift that is fitted to measured formation enthalpies.", "In our tests on fluorides of Cr and Co, the method favoured the metal's higher valence by about 0.2 eV per metal atom, which bears on the energy above the hull.", "A label such as F1 counts that element's sites, in the structure's order.", "The formation energy is relative to bcc Na, rhombohedral Bi, Cr's fitted energy and F₂'s fitted energy.", "Our list of phases has no other structure of this formula, so none was compared.", "In our tests on five chlorides and bromides, the gap in r²SCAN with a U was up to 1.5 eV too narrow. We have tested no fluoride, whose gap may be several eV too narrow.", "With spin–orbit coupling a gap in r²SCAN+U is usually too narrow, so it needn't be nearer the real one than the gap without.", "r²SCAN+U can choose the wrong magnetic order, or give one to a crystal that really has none."], "caution": "Some of these results are doubtful; see the notes after them.", "values": {"formation_energy_eV_per_atom": -2.858, "energy_above_hull_meV_per_atom": 72, "band_gap_eV": 3.04, "gap_is_direct": false, "least_direct_gap_eV": 3.1, "density_g_per_cm3": 4.44, "volume_Å3_per_atom": 14.3, "magnetic_order": "ferromagnetic", "kind_of_order_is_decided_in_this_method": false, "net_moment_μB_per_formula_unit": 3.0, "formation_energy_with_spin_orbit_eV_per_atom": -2.809, "band_gap_with_spin_orbit_eV": 2.75, "dimensions_of_bonding": 3, "is_polar": false, "nearest_neighbours_Å": {"Cr–F": 1.88, "Bi–F": 2.2, "Na–F": 2.27}, "neighbours": {"Na": "6 F (4 at 2.27 and 2 at 2.28 Å) [NaF₆ octahedron, angles 73 to 97°]", "Bi": "6 F (2 at 2.20 and 4 at 2.33 Å) [BiF₆ octahedron, angles 68 to 112°]", "Cr": "6 F (2 at 1.88 and 4 at 1.95 Å) [CrF₆ octahedron, angles 83 to 97°]", "F1": "1 Bi at 2.20 Å and 2 Na at 2.27 Å", "F2": "1 Cr at 1.88 Å and 2 Na at 2.27 Å", "F3": "1 Cr at 1.95 Å, 1 Na at 2.28 Å and 1 Bi at 2.33 Å"}, "shortest_distances_of_other_pairs_Å": {"Na–Na": 3.11, "Bi–Cr": 3.39, "Na–Cr": 3.87, "Na–Bi": 3.99}, "lowest_mixture_of_other_formulas": [{"formula": "NaBi4F13", "space_group": "I-4", "share_of_atoms": 0.375, "formation_energy_eV_per_atom": -2.684, "structure_is_by_analogy": true}, {"formula": "NaCrF4", "space_group": "P2_1/c", "share_of_atoms": 0.312, "formation_energy_eV_per_atom": -3.074, "structure_is_from": "the Materials Project"}, {"formula": "Na3CrF6", "space_group": "P2_1/c", "share_of_atoms": 0.312, "formation_energy_eV_per_atom": -3.083, "structure_is_from": "the Materials Project"}], "energy_above_that_mixture_meV_per_atom": 72}, "structure": {"cell": {"a": 7.08, "b": 7.157, "c": 6.775}, "sites": [["Na", "4k", 0, 0, 0.2703], ["Bi", "2b", 0.5, 0, 0], ["Cr", "2c", 0.5, 0, 0.5], ["F", "4g", 0.1899, 0, 0], ["F", "4h", 0.2339, 0, 0.5], ["F", "8n", 0, 0.3187, 0.2854]], "relaxed_in": "r²SCAN+U (U = 1 eV on Cr)", "before_relaxation": {"source": "a calculated one from the Alexandria database", "space_group": "Cmmm", "cell": {"a": 7.202, "b": 7.37, "c": 6.855}, "sites": [["Na", "4k", 0, 0, 0.2685], ["Bi", "2b", 0.5, 0, 0], ["Cr", "2c", 0.5, 0, 0.5], ["F", "4g", 0.1923, 0, 0], ["F", "4h", 0.2336, 0, 0.5], ["F", "8n", 0, 0.3207, 0.2827]]}}, "notes_on_the_results": {"notes": ["Another state ties with parallel spins, which are shown by convention.", "The lowest orders that were compared lie within 1 meV per magnetic atom of each other, so in this method the crystal would order only below about 10 K, if at all, unless other pairs of spins couple more strongly.", "Through its 6 F, Na shares edges with 2 Na, and corners with 4 Bi and 4 Cr. Through its 6 F, Bi shares edges with 2 Cr, and corners with 8 Na. Through its 6 F, Cr shares edges with 2 Bi, and corners with 8 Na.", "The magnetic order is undecided, since the lowest states are too close to rank with confidence.", "The gap depends on the order: in r²SCAN+U and on the same k-points, another state, with opposed spins and no net moment, has a gap that is 0.16 eV wider.", "Occupations of the d shells' natural orbitals, out of 1 for each spin, with U = 1 eV on Cr: Cr, majority 0.98, 0.97 × 2, 0.26, 0.21 and minority 0.21, 0.17, 0.10, 0.09, 0.07.", "The band gap is indirect, from the zone-boundary point k = (0, 1, 0) to the zone-boundary point k = (0.5, 0.5, 0.5). Both edges of the gap belong to the majority spin. The least direct gap within one spin lies at the zone-boundary point k = (0.5, 0.5, 0.5). Here k is in the reciprocal axes of the conventional cell."]}, "run_times": {"relaxation_and_ground_state": ["The learned potential PET-OMat, first guess at the structure, which DFT may not use (12 atoms): 11 s on 4 vCPUs (AMD EPYC).", "r²SCAN+U single point, 9 runs: from 9 s (12 atoms, 32 k-points, light settings) to 35 s (12 atoms, 216 k-points, spin-polarised) on 4 vCPUs (Intel Xeon), summing to 2.9 min.", "r²SCAN+U single point, 2 runs (spin-polarised): 14 s (12 atoms, 256 k-points) and 28 s (24 atoms, 128 k-points) on 16 vCPUs (Intel Xeon).", "r²SCAN+U relaxation (12 atoms, 60 k-points, spin-polarised, 6 steps): 12 s on 16 vCPUs (Intel Xeon).", "r²SCAN+U single point with band energies, 2 runs (12 atoms, 256 k-points, spin-polarised): 15 s (bands at 20 k-points) and 25 s (bands at 79 k-points) on 16 vCPUs (Intel Xeon).", "r²SCAN+U single point with band energies (12 atoms, 32 k-points, bands at 15 k-points, spin-polarised): 22 s on 4 vCPUs (Intel Xeon).", "r²SCAN+U+SOC single point with band energies, 2 runs (12 atoms, 32 k-points): 9 s (bands at 15 k-points) and 10 s (with a search for the band edges over many further k-points) on 16 vCPUs (Intel Xeon).", "Together these used 44 vCPU-minutes."]}}